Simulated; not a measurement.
{"formula": "Cs3MnBr5", "space_group": "I4/mcm", "property": "refractive index and optical absorption", "method": {"name": "r²SCAN+U+rVV10 by independent particles, moved to HSE06's gap, without excitons, local fields, phonons or spin–orbit coupling", "program": "dft", "known_error": "We have no test on magnets, and in our tests on 54 other crystals with direct gaps over 1.2 eV, it missed the refractive index measured below the gap by 3% on average."}, "notes": ["In a magnet one shift for all transitions is crude, and those within an ion's own shell, which colour many such crystals, are missing.", "The onsets share the error of HSE06's gap. We have no test on such salts of divalent manganese, and in our tests on ten ionic halides without moments, to which it gave 4 to 6 eV, HSE06 was 1.1 to 2.6 eV narrower than the measured band gap.", "The remaining notes are on the crystal's structure and ground state.", "In our tests on five chlorides and bromides, the gap in r²SCAN with a U was up to 1.5 eV too narrow.", "r²SCAN+U+rVV10 can choose the wrong magnetic order, or give one to a crystal that really has none."], "caution": "The crystal's structure or ground state is in some doubt; see the notes after the results.", "structure": {"cell": {"a": 9.447, "c": 15.492}, "sites": [["Cs", "4a", 0, 0, 0.25], ["Cs", "8h", 0.1553, 0.6553, 0], ["Mn", "4b", 0, 0.5, 0.25], ["Br", "4c", 0, 0, 0], ["Br", "16l", 0.15, 0.65, 0.3462]], "relaxed_in": "r²SCAN+U+rVV10 (U = 1.7 eV on Mn)", "starting_structure": "a calculated one from the Materials Project"}, "values": {"refractive_index_at_long_wavelengths": 1.72, "electronic_permittivity": 2.96, "refractive_index_at_589_nm": 1.75, "birefringence_at_long_wavelengths": 0.001, "birefringence_at_589_nm": 0.001, "abbe_number": 35, "onset_of_direct_absorption_at_1_per_μm_eV": 5.07, "onset_above_band_gap_eV": 0.12, "onset_of_direct_absorption_at_10_per_μm_eV": 5.98, "direct_absorption_at_589_nm_per_μm": 0, "efficiency_of_an_ideal_solar_cell_0.5_μm_thick_by_direct_absorption_percent": 0.0}, "ground_state": {"method": "r²SCAN+U+rVV10", "program": "dft", "energy_above_hull_meV_per_atom": 13, "magnetic_order": "ferromagnetic", "kind_of_order_is_decided_in_this_method": false}, "notes_on_the_results": {"notes": ["Every transition is moved up by 0.69 eV, which makes the least direct gap 4.94 eV, as in HSE06. That is also its band gap.", "The transition across r²SCAN+U+rVV10's least direct gap, at Γ, is allowed: its Kane energy 2|p|²/m is 2.49 eV, as a mean over polarisations (3.7 across c and 0.00 along c). That is summed over the 2 transitions within about 0.03 eV of the lowest. Another strong transition lies only 0.07 eV higher, and isn't counted.", "The polarisations' onsets lie close together: their spread, from where one reaches 1 per μm to where all do, is 0.04 eV.", "Up to 12 eV, the mean ε₂, smoothed, has peaks of 2.1 at 6.4 eV and 4.5 at 8.2 eV.", "The remaining notes are on the crystal's structure and ground state.", "The magnetic order is undecided, since the lowest states are too close to rank with confidence.", "The gap depends on the order: in r²SCAN+U+rVV10 and on the same k-points, another state, with opposed spins and no net moment, has a gap that is 0.19 eV wider."]}, "run_times": {"this_property": ["HSE06 single point with band energies (18 atoms, 2×2×2 k-mesh, bands at 1 k-point, spin-polarised): 42 s on 16 vCPUs (AMD EPYC).", "r²SCAN+U+rVV10 single point with independent-particle optics, 2 runs (18 atoms, 75 k-points, spin-polarised): 51 s (1 k-point for the optics, 63 empty bands) and 9.1 min (126 empty bands) on 16 vCPUs (AMD EPYC).", "Together these used 2.8 vCPU-hours."]}}